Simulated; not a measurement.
{"formula": "SrCaY2S4", "space_group": "P2/m", "property": "electric field gradients and quadrupole couplings", "method": {"name": "r²SCAN", "program": "dft", "known_error": "In our tests on 74 crystals, 83 quadrupole couplings of various elements lay typically 10% from the measured ones, and within 25% four times in five, though small ones can be far off."}, "notes": ["The gradients are for atoms at rest. Vzz is the tensor's principal value of largest size. A coupling is the size of eQVzz/h, for the isotope's tabulated quadrupole moment Q (Stone, IAEA, INDC(NDS)-0833, 2021). A site's number counts its element's sites in the structure's order."], "structure": {"cell": {"a": 6.902, "b": 3.986, "c": 7.033, "beta": 109.06}, "sites": [["Sr", "1a", 0, 0, 0], ["Ca", "1e", 0.5, 0.5, 0], ["Y", "1f", 0, 0.5, 0.5], ["Y", "1g", 0.5, 0, 0.5], ["S", "2m", 0.2526, 0, 0.7398], ["S", "2n", 0.2608, 0.5, 0.2651]], "relaxed_in": "r²SCAN", "starting_structure": "a calculated one from the Alexandria database"}, "values": {"sites": {"Sr": {"Vzz_1e21_V_per_m2": -1.17, "asymmetry": 0.67, "isotope": "87Sr", "quadrupole_coupling_size_MHz": 8.6, "highest_NQR_line_MHz": 1.38}, "Ca": {"Vzz_1e21_V_per_m2": -0.42, "asymmetry": 0.52, "isotope": "43Ca", "quadrupole_coupling_size_MHz": 0.416, "highest_NQR_line_MHz": 0.087}, "Y1": {"Vzz_1e21_V_per_m2": -0.42, "asymmetry": 0.19}, "Y2": {"Vzz_1e21_V_per_m2": 0.35, "asymmetry": 0.41}, "S1": {"Vzz_1e21_V_per_m2": -1.21, "asymmetry": 0.11, "Vzz_axis": "along its bonds to Sr and Y", "isotope": "33S", "quadrupole_coupling_size_MHz": 2.03, "highest_NQR_line_MHz": 1.02}, "S2": {"Vzz_1e21_V_per_m2": 1.17, "asymmetry": 0.18, "Vzz_axis": "along its bonds to Ca and Y", "isotope": "33S", "quadrupole_coupling_size_MHz": 1.96, "highest_NQR_line_MHz": 0.986}}}, "ground_state": {"method": "r²SCAN", "program": "dft", "energy_above_hull_meV_per_atom": 35, "magnetic_order": "none"}, "notes_on_the_results": {"notes": ["By Löwdin's projections, S1's p orbital along the axis of Vzz holds 1.61 electrons, and the two across it 1.60 each on average; S2's p orbital along the axis of Vzz holds 1.59 electrons, and the two across it 1.60 each on average. These counts move charge from anions to cations, so they compare only between sites with like neighbours, and to about 0.03 electron. In our tests an imbalance of under 0.2 electron followed the gradient poorly.", "At Sr, Ca, Y1 and Y2, a coarser mesh of k-points may change the gradient by up to a quarter, or by 0.04 × 10²¹ V/m² where it is small."]}, "run_times": {"this_property": ["r²SCAN single point with electric field gradients, 2 runs (8 atoms): 12 s (1,008 k-points) and 30 s (2,200 k-points) on 16 vCPUs (AMD EPYC).", "r²SCAN single point (8 atoms, 480 k-points): 11 s on 16 vCPUs (AMD EPYC).", "Together these used 14 vCPU-minutes."]}}